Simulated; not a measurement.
{"formula": "C10H8CdCl4N2", "space_group": "P2_1/c", "property": "relaxed structure and formation energy", "method": {"name": "r²SCAN+rVV10", "program": "dft", "known_error": "On molecular and organic crystals with hydrogen in our tests, none with a Hubbard U, it put 14 formation energies 0.1 eV per atom below their measured enthalpies, and made volumes 5% too small, on average. Its competing phases and elements may have used one too. Put on one zero, their energies agreed within 0.13 meV per atom in nine of ten, but about one magnetic run in fifty ended in another state."}, "notes": ["A learned potential took the relaxation's first steps, and DFT finished it. No distortion of lower symmetry was looked for, except any that an order of spins or orbitals brings, so the crystal may be unstable against one.", "The hull is built from a list of measured and predicted phases of these elements, in the same method. Most of those were relaxed by a learned potential and then loosely by DFT, which in a few left the potential's cell as it was.", "The formation energy leaves out zero-point energy, which matters with so much hydrogen.", "An organic compound can lie far above the hull and still keep, since its bonds change only over high barriers.", "The groups are judged by their atoms' distances, and leave out bonds to metals.", "A label such as H1 counts that element's sites, in the structure's order.", "The formation energy is relative to N₂ molecules, H₂ molecules, hcp Cd, graphite and Cl₂ molecules.", "Our list of phases has no other structure of this formula, so none was compared.", "The gap in r²SCAN+rVV10 is typically 20 to 30% too narrow, by our tests."], "structure": {"cell": {"a": 3.754, "b": 14.243, "c": 11.609, "beta": 90.28}, "sites": [["N", "4e", 0.0155, 0.1616, 0.9519], ["H", "4e", 0.0212, 0.075, 0.3717], ["H", "4e", 0.2316, 0.6936, 0.2624], ["H", "4e", 0.2244, 0.6365, 0.7049], ["H", "4e", 0.2575, 0.1985, 0.1055], ["Cd", "2a", 0, 0, 0], ["C", "4e", 0.0193, 0.1488, 0.3941], ["C", "4e", 0.1188, 0.7155, 0.1808], ["C", "4e", 0.1163, 0.6906, 0.6493], ["C", "4e", 0.1494, 0.2249, 0.0251], ["C", "4e", 0.1537, 0.18, 0.4988], ["Cl", "4e", 0.3242, 0.1021, 0.5991], ["Cl", "4e", 0.4999, 0.5297, 0.3441]], "relaxed_in": "r²SCAN+rVV10", "before_relaxation": {"source": "a measured one from the Crystallography Open Database", "space_group": "P2_1/c", "cell": {"a": 3.812, "b": 14.261, "c": 11.989, "beta": 91.77}, "sites": [["N", "4e", 0.0076, 0.1618, 0.9528], ["H", "4e", 0.0301, 0.0827, 0.3764], ["H", "4e", 0.2016, 0.6971, 0.2514], ["H", "4e", 0.2121, 0.6457, 0.6986], ["H", "4e", 0.2293, 0.204, 0.0987], ["Cd", "2a", 0, 0, 0], ["C", "4e", 0.0244, 0.1493, 0.3962], ["C", "4e", 0.1101, 0.7158, 0.1774], ["C", "4e", 0.1142, 0.6919, 0.6457], ["C", "4e", 0.1393, 0.225, 0.0255], ["C", "4e", 0.1505, 0.1809, 0.4988], ["Cl", "4e", 0.3197, 0.1029, 0.5981], ["Cl", "4e", 0.4873, 0.5295, 0.3515]]}}, "values": {"formation_energy_eV_per_atom": -0.216, "energy_above_hull_meV_per_atom": 296, "cohesive_energy_eV_per_atom": 4.69, "band_gap_eV": 3.71, "gap_is_direct": false, "least_direct_gap_eV": 3.97, "density_g_per_cm3": 2.2, "volume_Å3_per_atom": 12.42, "magnetic_order": "none", "covalent_groups_of_non_metals_per_formula_unit": {"C5H4ClN": 2}, "dimensions_of_bonding": 1, "is_polar": false, "nearest_neighbours_Å": {"H–C": 1.08, "N–C": 1.34, "C–C": 1.39, "C–Cl": 1.73, "N–Cd": 2.37, "Cd–Cl": 2.64}, "neighbours": {"N": "2 C at 1.34 Å (119° apart) and 1 Cd at 2.37 Å", "H1, H2, H3 and H4": "1 C at 1.08 Å", "Cd": "2 N at 2.37 Å (180° apart) and 4 Cl (2 at 2.64 and 2 at 2.65 Å) [CdN₂Cl₄ octahedron]", "C1 and C2": "1 H at 1.08 Å and 2 C at 1.39 Å (C–C–C 118 to 120°)", "C3 and C4": "1 H at 1.08 Å, 1 N at 1.34 Å and 1 C at 1.39 Å (N–C–C 122°)", "C5": "2 C at 1.39 Å (120° apart) and 1 Cl at 1.73 Å", "Cl1": "1 C at 1.73 Å", "Cl2": "2 Cd at 2.64 and 2.65 Å (91° apart)"}, "shortest_distances_of_other_pairs_Å": {"Cd–Cd": 3.75}, "lowest_mixture_of_other_formulas": [{"formula": "C", "share_of_atoms": 0.4}, {"formula": "NH4CdCl3", "space_group": "Pnma", "share_of_atoms": 0.36, "formation_energy_eV_per_atom": -0.954, "structure_is_from": "the Materials Project"}, {"formula": "NH4Cl", "space_group": "P-43m", "share_of_atoms": 0.24, "formation_energy_eV_per_atom": -0.706, "structure_is_from": "the Materials Project"}], "energy_above_that_mixture_meV_per_atom": 296}, "measured": ["Measured at an unlisted temperature: a = 3.812 Å, b = 14.261 Å, c = 11.989 Å and β = 91.77° (Hu et al., CrystEngComm, 2003; COD 7216319). The relaxed volume is 4.7% smaller. In the measured cell, the relaxed fractional coordinates put every atom but H within 0.11 Å of its measured place, and every H within 0.18 Å. A measured place of H is often rough, above all where it was found with X-rays, which hardly see H and put it too near the atom that it is bonded to."], "notes_on_the_results": {"notes": ["The strongest bonds, judged by their lengths, form chains, and the shortest contact between those is H–H at 2.40 Å. Between atoms other than H it is Cl–Cl at 3.47 Å.", "No moments survive from a start with parallel spins.", "The band gap is indirect, from Γ to the zone-boundary point k = (0.5, 0, 0). The least direct gap lies at the zone-boundary point k = (0.5, 0, 0). Here k is in the reciprocal axes of the conventional cell."]}, "run_times": {"relaxation_and_ground_state": ["The learned potential PET-MAD, first guess at the structure, which DFT may not use (50 atoms): 27 s on 4 vCPUs (AMD EPYC).", "r²SCAN+rVV10 single point (50 atoms, 20 k-points, spin-polarised): 15 s on 16 vCPUs (AMD EPYC).", "r²SCAN+rVV10 relaxation, 2 runs (50 atoms): 29 s (64 k-points, 2 steps) and 31 s (20 k-points, 11 steps) on 16 vCPUs (AMD EPYC).", "r²SCAN+rVV10 single point with band energies, 2 runs (50 atoms, 20 k-points): 16 s (bands at 14 k-points) and 34 s (bands at 86 k-points) on 16 vCPUs (AMD EPYC).", "Together these used 35 vCPU-minutes."]}}